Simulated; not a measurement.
{"material": "amorphous Zn₅₉Ga₂₇In₁₄ oxide", "family": "amorphous oxide semiconductors", "design": {"base": "Zn", "second": "Ga", "second_percent": 27, "third": "In", "third_percent": 14, "fourth": null, "fourth_percent": 0}, "nominal_atomic_percent": {"Ga": 12.24, "In": 6.35, "O": 54.65, "Zn": 26.76}, "method": "One cell of this glass, which learned potentials quenched from the melt and DFT then relaxed. One cell's values scatter about the glass's. Springs kept the hot anions from pairing. So fast a quench leaves more disorder than a real glass has, and the composition may really crystallise or unmix. VASP then calculated the cells in r²SCAN+rVV10 at one k-point, without spin. A cell counts as relaxed if no force is over 0.15 eV/Å. A learned potential proposes how the ions follow a strain or a field, and directions in which it slides are pinned. That can leave one cell's modulus a fifth too high. The moduli are Voigt's averages, an upper bound. Neighbours are counted within 1.32 times the cation's usual distance to its three nearest anions, and their means are over the cations. The mean bond length averages each kind of bond's median. The formation energy is from the elements' crystals and molecules, whose runs had their own cutoff and k-meshes, with no correction. The electrons' responses are plain r²SCAN's. The spectrum is of independent electrons on a finer mesh, with the empty bands raised by HSE06's shift. Tauc's line is fitted where α is 30,000 to 200,000 per cm, and no gap is given where it ends well below the cells' lowest transitions. The index is at 633 nm, from ε∞ in a finite field, with that spectrum's dispersion.", "check_against_measurements": {"summary": "Against measurements on dense films and bulk glasses of oxides and oxynitrides, this method's mean error, and its root-mean-square error in a change, were: density 1% low and 5% (45 cases); Young's modulus 18% low and 21% (29 cases); index 1% high and 3% (34 cases); dielectric constant κ 3% low and 37% (76 cases); Tauc gap 13% low and 23% (31 cases, and 1 with no value). Over amorphous materials of all sorts, they were 1% high and 2% for 50 bond lengths, and 1% high and 13% for 53 coordination numbers. No formation energy or thermal conductivity was compared.", "properties": {"density": {"bar": "met", "least_change_taken_as_resolved": "12%"}, "Young's modulus": {"bar": "missed, with an error in a change of 21% (23% among films), against a bar of 11% and 64% for predicting no change", "least_change_taken_as_resolved": "26%"}, "refractive index": {"bar": "missed, with an error in a change of 4.1% among films, against a bar of 3.5% and 19% for predicting no change", "least_change_taken_as_resolved": "7%"}, "dielectric constant κ": {"bar": "missed, with an error in a change of 37% (45% among films), against a bar of 15% and 90% for predicting no change", "least_change_taken_as_resolved": "57%"}, "mean bond length": {"bar": "missed, with an error in a change of 2.7% among films, against a bar of 2% and 22% for predicting no change", "least_change_taken_as_resolved": "4%"}, "mean coordination number": {"bar": "missed, with an error in a change of 13% (15% among films), against a bar of 10% and 69% for predicting no change", "least_change_taken_as_resolved": "17%"}}}, "atoms_in_the_cell": {"Ga": 12, "In": 6, "O": 53, "Zn": 26}, "density_g_per_cm3": 5.647, "youngs_modulus_gpa": 106.803, "mean_coordination": 4.477, "mean_bond_length_angstrom": 1.991, "formation_energy_ev_per_atom": -1.739, "bulk_modulus_gpa": 99.102, "shear_modulus_gpa": 40.444, "failures": [], "structure_from_the_learned_potential": {"cubic_cell_side_angstrom": 10.663, "positions_angstrom": {"Ga": [[10.423, 9.316, 6.855], [4.91, 9.597, 3.373], [5.984, 9.655, 0.527], [2.194, 1.402, 6.231], [6.515, 9.358, 8.328], [8.764, 4.348, 9.361], [1.176, 5.026, 10.112], [0.192, 2.013, 8.73], [8.931, 1.513, 6.119], [0.209, 9.657, 1.918], [7.159, 4.352, 1.442], [6.734, 4.955, 4.655]], "In": [[2.049, 2.39, 0.931], [5.892, 1.201, 5.763], [1.937, 6.828, 7.062], [9.883, 6.824, 4.531], [9.534, 2.08, 1.009], [9.056, 6.782, 7.763]], "O": [[3.662, 2.646, 2.295], [5.845, 3.482, 5.513], [3.815, 8.664, 4.553], [8.022, 5.533, 0.27], [6.678, 9.043, 3.545], [4.678, 3.329, 8.141], [6.591, 0.591, 1.317], [2.405, 8.886, 9.953], [10.034, 2.582, 5.061], [2.032, 6.272, 9.013], [10.609, 6.044, 6.444], [0.429, 2.757, 2.32], [1.576, 0.236, 1.652], [8.306, 3.23, 2.337], [3.907, 0.703, 6.784], [9.62, 3.059, 7.847], [1.729, 0.526, 4.647], [3.648, 1.324, 10.506], [5.538, 3.821, 0.722], [5.14, 9.429, 9.533], [2.827, 4.352, 0.238], [5.861, 6.351, 5.511], [10.002, 0.892, 9.94], [8.553, 4.984, 4.949], [7.352, 1.822, 7.214], [3.023, 5.531, 5.854], [5.055, 6.217, 9.298], [6.91, 8.097, 0.788], [0.551, 3.198, 10.207], [7.661, 10.293, 9.365], [4.445, 9.472, 1.633], [9.6, 0.307, 2.485], [9.087, 8.328, 5.895], [6.356, 5.401, 2.864], [3.227, 5.787, 3.116], [1.361, 8.696, 6.233], [8.856, 7.052, 2.818], [1.823, 1.825, 7.948], [10.096, 5.576, 9.229], [10.121, 0.426, 7.014], [0.479, 5.319, 3.706], [3.91, 7.766, 7.334], [2.756, 2.911, 5.258], [8.08, 2.912, 10.27], [10.217, 8.438, 8.48], [7.68, 5.029, 7.983], [6.121, 9.774, 6.579], [10.124, 8.662, 0.572], [7.825, 0.59, 4.869], [0.819, 8.345, 3.153], [0.69, 6.251, 0.794], [7.181, 7.633, 8.253], [4.915, 0.653, 4.029]], "Zn": [[9.838, 4.223, 6.317], [4.156, 6.688, 4.624], [5.146, 1.886, 1.116], [2.985, 10.164, 0.505], [1.925, 9.218, 4.44], [6.995, 7.333, 2.57], [0.218, 1.366, 3.673], [9.462, 6.761, 1.033], [7.503, 9.226, 5.293], [7.656, 0.233, 2.914], [3.738, 1.581, 8.63], [3.808, 7.788, 9.351], [3.273, 1.612, 3.785], [4.4, 4.463, 9.754], [2.07, 4.56, 4.407], [5.591, 6.633, 7.397], [4.092, 4.581, 1.909], [1.556, 6.558, 2.447], [9.413, 9.69, 9.802], [6.714, 6.77, 10.092], [4.103, 9.418, 6.476], [0.905, 7.782, 10.016], [6.546, 3.631, 7.443], [4.036, 3.967, 6.385], [7.955, 1.456, 9.068], [9.713, 3.954, 3.47]]}}, "structure_relaxed_by_dft": {"cubic_cell_side_angstrom": 10.62, "positions_angstrom": {"Ga": [[10.408, 9.3, 6.858], [4.903, 9.563, 3.343], [6.01, 9.641, 0.48], [2.169, 1.403, 6.214], [6.44, 9.313, 8.276], [8.733, 4.321, 9.308], [1.156, 4.985, 10.047], [0.158, 1.948, 8.676], [8.895, 1.563, 6.157], [0.204, 9.62, 1.923], [7.133, 4.317, 1.419], [6.735, 4.932, 4.628]], "In": [[2.04, 2.372, 0.923], [5.864, 1.213, 5.74], [1.956, 6.803, 7.03], [9.894, 6.841, 4.49], [9.493, 2.067, 1.017], [9.012, 6.755, 7.689]], "O": [[3.643, 2.647, 2.289], [5.837, 3.456, 5.481], [3.804, 8.631, 4.522], [8.014, 5.502, 0.253], [6.675, 9.018, 3.529], [4.653, 3.308, 8.096], [6.59, 0.622, 1.31], [2.356, 8.848, 9.901], [10.026, 2.587, 5.065], [2.061, 6.223, 8.968], [10.606, 6.051, 6.401], [0.436, 2.75, 2.314], [1.588, 0.225, 1.652], [8.27, 3.207, 2.353], [3.889, 0.704, 6.75], [9.564, 3.042, 7.788], [1.705, 0.515, 4.635], [3.634, 1.315, 10.469], [5.508, 3.804, 0.694], [5.062, 9.39, 9.483], [2.793, 4.319, 0.238], [5.868, 6.333, 5.485], [9.902, 0.859, 9.909], [8.55, 4.984, 4.946], [7.294, 1.8, 7.241], [3.025, 5.511, 5.811], [5.035, 6.181, 9.267], [6.916, 8.065, 0.768], [0.504, 3.156, 10.165], [7.536, 10.222, 9.421], [4.46, 9.414, 1.597], [9.556, 0.311, 2.484], [9.081, 8.32, 5.873], [6.315, 5.368, 2.837], [3.24, 5.794, 3.078], [1.395, 8.691, 6.236], [8.797, 6.99, 2.823], [1.817, 1.846, 7.934], [10.077, 5.539, 9.136], [10.103, 0.46, 7.046], [0.498, 5.305, 3.676], [3.909, 7.732, 7.307], [2.743, 2.899, 5.227], [8.034, 2.909, 10.254], [10.152, 8.398, 8.465], [7.636, 5.029, 7.947], [6.091, 9.753, 6.53], [10.063, 8.615, 0.593], [7.81, 0.628, 4.878], [0.785, 8.286, 3.168], [0.665, 6.214, 0.774], [7.154, 7.61, 8.202], [4.907, 0.664, 3.996]], "Zn": [[9.877, 4.228, 6.28], [4.166, 6.666, 4.598], [5.125, 1.877, 1.13], [2.995, 10.106, 0.485], [1.922, 9.178, 4.418], [6.947, 7.302, 2.555], [0.203, 1.37, 3.679], [9.401, 6.732, 1.043], [7.492, 9.204, 5.276], [7.622, 0.254, 2.928], [3.727, 1.554, 8.596], [3.771, 7.735, 9.331], [3.242, 1.587, 3.757], [4.356, 4.433, 9.701], [2.084, 4.533, 4.359], [5.571, 6.585, 7.368], [4.095, 4.575, 1.892], [1.567, 6.519, 2.403], [9.31, 9.617, 9.791], [6.699, 6.733, 10.037], [4.062, 9.382, 6.438], [0.864, 7.735, 9.967], [6.516, 3.621, 7.421], [4.021, 3.95, 6.348], [7.864, 1.422, 9.098], [9.683, 3.96, 3.458]]}}, "run_times": ["melt and quench on the learned potential PET-MAD-S 1.6 (with VASP's single points, to correct its pressure), 6 runs (97 atoms): 1,917 to 5,012 s each on 16 vCPUs (AMD EPYC, Intel Xeon).", "r²SCAN+rVV10 relaxation in VASP, 6 runs (97 atoms): 742 to 2,646 s each on 16 vCPUs (AMD EPYC, Intel Xeon).", "r²SCAN response to a field in VASP, 4 runs (97 atoms): 2,616 to 3,897 s each on 16 vCPUs (AMD EPYC).", "r²SCAN+rVV10 force constants in VASP, 4 runs (97 atoms): 1,814 to 3,093 s each on 16 vCPUs (AMD EPYC, Intel Xeon).", "r²SCAN+rVV10 elastic constants in VASP, 6 runs (97 atoms): 2,546 to 4,181 s each on 16 vCPUs (AMD EPYC, Intel Xeon).", "HSE06 levels in VASP, 4 runs (97 atoms): 237 to 376 s each on 16 vCPUs (AMD EPYC, Intel Xeon).", "r²SCAN optical spectrum in VASP, 4 runs (97 atoms): 1,666 to 2,690 s each on 16 vCPUs (AMD EPYC)."]}